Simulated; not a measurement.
{"formula": "W2C", "space_group": "Pbcn", "property": "pair of antisites", "of": {"defect": "C and W on each other's sites", "ends_as": "another defect, in which an exchanged atom lies far from the site that it was given", "charge": 0}, "method": {"name": "r²SCAN supercell, relaxed in a fixed cell", "program": "dft", "known_error": "It wasn't checked against measurement; in seven tests a larger cell changed it by up to 0.34 eV, and may change it by more where the two atoms aren't neighbours or leave their sites."}, "notes": ["Two nearby atoms of unlike elements, from among C and W, were exchanged in a supercell of 48 atoms that repeats every 9.3 Å, and all atoms were relaxed in the fixed cell.", "The values leave out spin–orbit coupling."], "caution": "Some of these results are doubtful; see the notes after them.", "values": {"energy_to_exchange_two_nearby_atoms_eV": 10.26}, "structure": {"cell": {"a": 4.716, "b": 6.079, "c": 5.207}, "sites": [["W", "8d", 0.244, 0.1232, 0.0811], ["C", "4c", 0, 0.3788, 0.25]], "relaxed_in": "r²SCAN", "starting_structure": "a calculated one from the Materials Project"}, "ground_state": {"method": "r²SCAN", "program": "dft", "energy_above_hull_meV_per_atom": 110, "magnetic_order": "none"}, "notes_on_the_results": {"notes": ["The cheapest pair that stays exchanged is C–W (3.99 Å), whose exchange takes 10.26 eV.", "The exchanged C ends 1.3 Å from the site that it was given, so the energy is that of what the swap turns into, and not of a plain pair of antisites. The distances that shorten by 0.4 Å or more, to under 3.6 Å, are 2 W–W from 2.98 to 2.51 Å, 1 C–W from 2.87 to 2.04 Å, 1 C–C from 2.11 to 1.38 Å, 2 C–W from 3.02 to 2.19 Å, 1 C–W from 2.90 to 2.28 Å, 1 W–W from 4.15 to 3.11 Å and 17 more, which may include new bonds. Besides, 1 C and 2 W move by 0.9 to 1.3 Å.", "A learned potential (PET-OMat) gave DFT its first guesses, and found no other low minimum by pushing the atoms around this pair, leaving aside any in which it goes back. Also relaxed: C–W (3.91 Å), 0.09 eV higher; C–W (3.67 Å), 0.60 eV higher. Part of that comparison is only on the relaxation's coarser k-points. C–W (2.10 Å) and C–W (2.12 Å) don't count, since on relaxing one of the two atoms goes back to its own site. A further pair was relaxed only with that potential, which can't rule out C–W (3.69 Å). The relaxation kept any symmetry that the pair has, which may be all that stops its atoms from going back."]}, "run_times": {"this_property": ["The learned potential PET-OMat, relaxations of a supercell with an antisite pair, 2 runs (48 atoms): 18 s (2 defect positions) and 92 s (4 defect positions) on 16 vCPUs.", "r²SCAN relaxation in a fixed cell, 8 runs (48 atoms, 3×3×3 k-mesh): from 48 s (6 steps) to 3.5 min (23 steps) on 16 vCPUs (AMD EPYC), summing to 15 min.", "r²SCAN single point, 17 runs: from 15 s (12 atoms, 1,024 k-points) to 3.5 min (48 atoms, 256 k-points) on 16 vCPUs (AMD EPYC), summing to 22 min.", "r²SCAN single point (12 atoms, 108 k-points): 8 s on 4 vCPUs (AMD EPYC).", "Together these used 10 vCPU-hours.", "Its runs, timed or not, include those on the perfect crystal."]}}